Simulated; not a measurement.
{"property": "XPS core-level shifts at a defect", "host": "4H-SiC", "formula": "SiC", "space_group": "P6_3mc", "defect": "F on a site of C next to a vacancy of C", "symbol": "F_C–v_C(+3)", "charge": 3, "series": ["Core-level shifts of F in 4H-SiC", "Core-level shifts of the host's atoms around a guest on a site of C next to a vacancy of C in 4H-SiC"], "method": "Every value is calculated by DFT, and not measured, in the plane-wave PAW program VASP 6.6.1. The cell has 160 sites, on a lattice from r²SCAN in our DFT code, with one mean-value k-point, a cutoff of 410 eV and the PAW files C, F and Si_GW. The start is the lowest state of this charge in an earlier search of many sites, shapes and spins, in r²SCAN and HSE06. Its relaxation is in the meta-GGA r²SCAN, as a closed shell. That state's bonds, charges and core levels are used to choose at most three atoms, within 5.5 Å of the defect. On that structure, r²SCAN, the screened hybrid HSE06 and the GGA PBEsol give each one's binding energy as the difference of two total energies (ΔSCF), without and with a whole core hole. Its electron leaves the cell, the valence electrons relax, and the atoms and the other core electrons are held. The hole has no spin, and there is no spin–orbit coupling. Such an energy holds a constant of the PAW file, so only its shift is given, from a reference in the same supercell. Our own code aligns each cell with the perfect one by its far atoms' core levels, and takes out the potential of a charged defect's images, as Kumagai and Oba's point charges (Phys. Rev. B 89, 195205) in the crystal's calculated static permittivity. Bader charges are from critic2, with the smooth valence density summed in the whole density's basins, so they can differ from all-electron ones. The warm-ups start from neutral atoms' density, which in a charged cell draws a harmless warning from VASP's mixer (BRMIX).", "definitions": "A positive shift is to a higher binding energy. It's that between two peaks of one sample, with one Fermi level, in the limit of few defects. A defect that moves the Fermi level also moves all the peaks together, which isn't counted. A charged defect's own potential is counted, with no screening by free carriers or by a nearby defect of the other sign. The initial-state part is from the Kohn–Sham core level in the ground state, and the screening part is the rest, which is negative where the electrons screen the hole better than at the reference. The final state is the one that an SCF with a closed shell reached, and there are no satellites, widths or intensities. Few atoms lie beside a dilute defect, so a shift doesn't show that its peak could be seen. A small v is a vacancy.", "lab_check": "This method missed its lab check, whose mark was a mean miss of 25%. On 36 shifts of a host's atom with one or two known bonds changed, r²SCAN's mean miss was 0.63 eV, or 56% of the measured shifts' mean size (59% in HSE06 and 52% in PBEsol). Of the 34 that were measured at 0.3 eV or more, it gave 33 the right sign and 1 almost no shift, but it gave the smaller shift of Si–H in silicon the wrong sign. All are lines of O, C, Si, Ge or As, so no metal's line was checked, and none was measured at a lone defect in a bulk crystal. They are of the same bond at a surface, at an interface or in a film, where its strain, screening and charge differ. Our shift was too large in 13 of the 14 where our defect was charged (mostly O–H), and too small in 15 of the 22 where it was neutral. On 6 shifts between two forms of a guest, mostly in heavily doped or implanted samples, r²SCAN's mean miss was 2.55 eV (89%), with every sign right. Most of that miss is from two shifts in SiO₂ between forms of opposite charge, which it made about 2.5 times too large.", "known_error": "In our tests in r²SCAN, a cell about twice as large moved 35 shifts at 16 charged defects by a mean 0.02 eV (1.5% of their mean size) and at most 0.08, and 12 shifts at 6 neutral ones by a mean 0.04 eV (6%) and at most 0.15, at a deep defect in silicon. A cutoff of 600 eV with harder PAW files for the light elements moved 20 shifts by a mean 0.01 eV (0.7%). Like atoms' core levels in the perfect cells differ by up to 0.04 eV, and mostly by under 0.01, so a shift of under 0.1 eV means little. Searching 61 defects again, with three times the random moves, found a lower state at 7 of their 183 stable charges (4%).", "notes": ["Any electrons in the empty site are counted in its neighbours' Bader charges, and can be shared out unevenly among like atoms, so only their sum is reliable.", "In our tests on a few gas molecules, the frozen core of this PAW file for Si made Si 2p shifts about 10% larger than all-electron ΔSCF's in PySCF with bonds to F or Cl, and about 20% with bonds to O."], "lines": [{"line": "F 1s", "atom": "F1", "which": "the defect's own F", "neighbours_in_r²SCAN": "3 Si at 1.83 to 2.28 Å", "Bader_charge_in_r²SCAN_e": -0.93, "against": "the line of F_C(+1) in the same crystal", "shift_eV": {"r²SCAN": 0.8, "HSE06": 0.84, "PBEsol": 0.72}, "agreement_between_methods": "The three methods agree on the sign. They span 0.12 eV, or 15% of their mean size.", "parts_in_r²SCAN_eV": {"initial_state": 1.17, "screening": -0.37}, "alignment_and_images_included_in_r²SCAN_eV": 0.57, "reference_sites_in_r²SCAN": [{"neighbours": "2 Si at 1.79 to 1.80 Å", "Bader_charge_e": -0.99}]}, {"line": "Si 2p", "atom": "Si2", "which": "the Si whose bonds the defect changes most, or one of several such, which is on or near a site of its own, 1.4 Å from the nearest part of the defect", "neighbours_in_r²SCAN": "2 C at 1.93 to 1.94 Å and 1 Si at 2.36 Å", "Bader_charge_in_r²SCAN_e": 1.09, "against": "the line of Si on the same kind of site in the perfect crystal", "shift_eV": {"r²SCAN": 0.57, "HSE06": 0.67, "PBEsol": 0.66}, "shift_from_the_mean_line_of_all_its_sites_eV": {"r²SCAN": 0.59, "HSE06": 0.69, "PBEsol": 0.68}, "agreement_between_methods": "The three methods agree on the sign. They span 0.10 eV, or 16% of their mean size.", "parts_in_r²SCAN_eV": {"initial_state": 1.23, "screening": -0.66}, "alignment_and_images_included_in_r²SCAN_eV": 0.91, "reference_sites_in_r²SCAN": [{"share": 0.5, "neighbours": "4 C at 1.88 to 1.89 Å", "Bader_charge_e": 2.74, "shift_from_the_mean_eV": -0.02}, {"is_this_atom's": true, "share": 0.5, "neighbours": "4 C at 1.89 to 1.90 Å", "Bader_charge_e": 2.73, "shift_from_the_mean_eV": 0.02}]}, {"line": "C 1s", "atom": "C12", "which": "of the C at and around the defect, the one with the largest initial-state shift, which is on or near a site of its own, 3.0 Å from the nearest part of the defect", "neighbours_in_r²SCAN": "4 Si at 1.84 to 1.92 Å", "Bader_charge_in_r²SCAN_e": -2.73, "against": "the line of C on the same kind of site in the perfect crystal", "shift_eV": {"r²SCAN": 1.43, "HSE06": 1.44, "PBEsol": 1.38}, "shift_from_the_mean_line_of_all_its_sites_eV": {"r²SCAN": 1.4, "HSE06": 1.42, "PBEsol": 1.36}, "agreement_between_methods": "The three methods agree on the sign. They span 0.06 eV, or 4% of their mean size.", "parts_in_r²SCAN_eV": {"initial_state": 1.5, "screening": -0.07}, "alignment_and_images_included_in_r²SCAN_eV": 0.88, "reference_sites_in_r²SCAN": [{"is_this_atom's": true, "share": 0.5, "neighbours": "4 Si at 1.88 to 1.90 Å", "Bader_charge_e": -2.73, "shift_from_the_mean_eV": -0.03}, {"share": 0.5, "neighbours": "4 Si at 1.89 Å", "Bader_charge_e": -2.73, "shift_from_the_mean_eV": 0.03}]}], "structure_in_r²SCAN": {"shape": "One F lies 0.32 Å from a 4-fold site of C, with 3 Si at 1.83 to 2.28 Å. A 4-fold site of C is empty, 3.22 Å from the F. Of the host's other atoms, these have drawn together: Si–Si from 3.08 to 2.36 Å. The empty site of C is of kind 2 of 2, which has 4 Si at 1.89 Å in the perfect crystal. The site of C that holds F is of kind 1 of 2, which has 4 Si at 1.88 to 1.90 Å in the perfect crystal.", "largest_force_eV_per_Å": 0.03, "triplet_above_the_closed_shell_at_this_structure_and_k_point_eV": 1.18, "nearest_and_most_shifted_atoms": {"columns": "atom, x, y and z (Å from the defect's middle), Bader charge (e), and initial-state shift (eV; C 1s, F 1s and Si 2p) from its own site in the perfect crystal, or for one of the defect's own atoms from its reference", "rows": ["F1 0.711 0.370 1.394 -0.93 +1.17", "Si2 0.481 0.319 -1.388 +1.09 +1.23", "Si3 -0.849 -0.462 1.867 +2.81 +2.27", "Si4 -2.286 0.553 -0.672 +2.24 +1.70", "Si5 -0.702 -2.205 -0.670 +2.24 +1.68", "Si6 -0.558 -0.279 -3.423 +2.18 +0.61", "Si7 2.568 -0.511 1.865 +2.72 +2.07", "Si8 0.819 2.598 1.881 +2.68 +2.02", "C9 -0.711 -0.369 3.681 -2.73 +1.15", "C10 2.360 -0.371 3.665 -2.73 +1.25", "C11 -0.708 -2.158 1.185 -2.73 +1.46", "C12 -2.240 0.521 1.184 -2.73 +1.50", "C13 2.273 -0.404 -1.432 -2.63 +1.38", "C14 0.828 2.300 3.669 -2.72 +1.33", "C15 0.755 2.236 -1.431 -2.63 +1.39", "C16 -2.177 -1.214 -3.871 -2.68 +1.09", "C17 -0.718 3.179 1.127 -2.71 +1.44"]}, "references": {"F_C(+1)": "One F lies 0.86 Å from a 4-fold site of C, with 2 Si at 1.79 to 1.80 Å. The site of C that holds F is of kind 2 of 2, which has 4 Si at 1.89 Å in the perfect crystal."}, "primitive_cell_Å": ["3.0779 0.0000 0.0000", "-1.5390 2.6655 0.0000", "0.0000 0.0000 10.0772"], "supercell_matrix": [[0, 4, 0], [2, -1, -1], [-5, -2, 0]], "nearest_image_Å": 12.3}, "run_times": ["r²SCAN relaxation in VASP, with core levels and a triplet's single point, 2 runs (159 to 160 atoms): 296 to 634 s each on 16 vCPUs (AMD EPYC).", "r²SCAN relaxation of the perfect cell in VASP, with core levels and Bader charges (160 atoms): 369 s on 16 vCPUs (AMD EPYC).", "r²SCAN single point in VASP, and its Bader charges in critic2, 3 runs (159 to 160 atoms): 179 to 228 s each on 16 vCPUs (AMD EPYC).", "r²SCAN single points without a core hole and with each, in VASP, from a semilocal warm-up, 4 runs (159 to 160 atoms): 379 to 781 s each on 16 vCPUs (AMD EPYC).", "HSE06 single point without a core hole, in VASP, from a semilocal warm-up, 3 runs (159 to 160 atoms): 336 to 799 s each on 16 vCPUs (AMD EPYC, Intel Xeon).", "HSE06 single point with a core hole, in VASP, from a semilocal warm-up, 8 runs (159 to 160 atoms): 397 to 1,370 s each on 16 vCPUs (AMD EPYC, Intel Xeon).", "PBEsol single points without a core hole and with each, in VASP, from a semilocal warm-up, 4 runs (159 to 160 atoms): 191 to 287 s each on 16 vCPUs (AMD EPYC).", "PBEsol single point without a core hole, in VASP, from a semilocal warm-up (160 atoms): 72 s on 16 vCPUs (AMD EPYC)."]}